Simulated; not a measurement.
{"material": "amorphous SiO₂/largely crystalline HfO₂ with an oxide layer of 50% Eu and 50% Zr", "family": "dipole layers between amorphous silica and largely crystalline hafnia", "design": {"dopant": "Zr", "codopant": "Eu", "share": 50}, "added_cations_1e14_per_cm2": {"Eu": 3.63, "Zr": 3.63}, "method": "Learned potentials made this structure. NEP89 quenched the two films, and PET-MAD relaxed them, and then, with every mass set to 25 u, melted the middle of the stack at 5000 K, held it at 3200 K for 4.5 ps, cooled it to 1400 K in 9 ps and then to 100 K, and relaxed it. r²SCAN in VASP at 420 eV (PAW, Γ point, dipole correction) then relaxed it for up to 12 steps, towards 0.12 eV/Å. Atoms tagged 0 stayed where the potentials put them, and those tagged 2 moved as one body. A threshold shift is the vacuum step of a blank, which is the same stack with a layer of HfO₂, less this stack's. The learned potential is poor for open 4f shells, so it melted Y in place of Eu, and only the DFT relaxation tells the two apart. There Eu is trivalent, with its 4f electrons held in the core, so their levels are left out of the gap. Our DFT code has no PAW file of Eu, Gd or Yb with 4f in the core, so VASP calculated these cells. The undoped ones are our DFT code's.", "check_against_measurements": "This method missed its check: for six elements, differences between mean shifts were 0.32 V off, where 0.25 was allowed and predicting no change gives 0.44. That supports a large change's direction, and not its size. The other quantities are unchecked. No measured shift was compared for Eu. No measured shift was compared for Zr.", "limits": "There is no silicon channel, gate metal or fixed charge, and the layer was put at the interface by hand. The potentials have no explicit long-range electrostatics. PET-MAD's energies favour large dipoles more than r²SCAN's do, so it probably exaggerates differences between layers. The slab's free faces can set its gap. The melt's height is fixed by an assumed volume for each oxide, which the added thickness mostly repeats.", "note": "This is one small glass. Its step scatters from glass to glass by 0.6 to 1.2 V, depending on the layer, so only the mean of many is a prediction. A state's shares are of its weight inside VASP's PAW spheres, and another division would give other shares.", "zero_of_the_shifts": "The blank only adds HfO₂ to HfO₂, which should shift nothing, yet its vacuum step lies 0.26 ± 0.05 V from that of the stack with no layer, for an unknown cause. So the zero of these shifts is unsure by about that much, and those from the blank were mostly more negative than the measured ones.", "threshold_shift_of_all_cells_V": {"mean": -0.274, "standard_error": 0.07, "cells": 127, "mean_from_the_stack_with_no_layer": -0.013}, "r2SCAN": {"vacuum_step_hafnia_less_silica_eV": -1.829, "slab_gap_eV": 4.112, "highest_filled_state_shares": {"Si": 0.0, "O": 0.94, "Hf": 0.0, "Zr": 0.0, "Eu": 0.05}, "lowest_empty_state_shares": {"Si": 0.0, "O": 0.14, "Hf": 0.86, "Zr": 0.0, "Eu": 0.0}, "threshold_shift_V": -0.192, "largest_force_left_eV_per_angstrom": 0.102, "dopants": {"Eu": {"effective_coordination_number": 4.62, "oxygen_bond_angstrom": 2.247, "share_of_its_oxygens_on_Si": 0.44, "share_of_its_oxygens_on_Hf": 0.5}, "Zr": {"effective_coordination_number": 4.48, "oxygen_bond_angstrom": 2.035, "share_of_its_oxygens_on_Si": 0.26, "share_of_its_oxygens_on_Hf": 0.47}}, "Si_O_Si_bridges": 43, "oxygens_on_one_Si": 10, "O_O_bonds": 0}, "structure_from_the_learned_potentials": {"cell_angstrom": [10.5, 10.5, 29.0], "elements": "Si O O Si O O Si O O O O O O O O O O O Si Si O Si O O O O Si Si O O Si O O Si Si O Si O Si Si O O O O Si Si O O O O O O O Si Si O O O Si Si Si O O Si O O O Si O O O Si O Hf Hf O Hf O O O Hf O O Hf O O O O O O Hf Hf Hf O O O O Hf O Hf Hf O O Hf Hf O O Hf O Hf Hf O Hf O Hf O Hf O O O O O Hf O O Hf O O O Hf O O O O O O O O O O O Hf O Hf O O Zr O Eu O O O O Eu O Eu O Zr O O O Zr O Eu Zr O", "tags": "1101100101110010011011110110010001000101000001111001001000110110100010101112221221122122211212112222111212211222211211112211221211212112212211121111111111111111111111", "positions_angstrom": [[2.133, 2.01, 12.059], [3.411, 6.75, 9.668], [6.627, 9.704, 5.306], [9.648, 1.671, 11.907], [9.502, 5.858, 14.441], [6.718, 4.893, 7.5], [4.509, 2.993, 8.213], [5.909, 2.875, 9.006], [7.6, 8.615, 7.597], [3.32, 0.985, 12.341], [9.875, 2.382, 10.43], [8.157, 8.404, 12.644], [5.556, 5.339, 5.162], [1.045, 4.351, 5.823], [4.118, 9.685, 9.731], [8.348, 3.036, 8.163], [1.243, 9.675, 5.436], [7.224, 4.705, 10.2], [10.112, 6.286, 10.106], [0.204, 8.68, 6.213], [6.141, 6.619, 11.939], [7.758, 10.022, 12.896], [2.494, 3.232, 13.187], [0.754, 7.476, 9.98], [4.457, 6.346, 7.282], [8.662, 0.361, 11.806], [6.799, 8.106, 11.746], [7.862, 9.688, 6.382], [9.864, 2.401, 6.126], [0.212, 4.832, 9.848], [4.021, 10.445, 8.322], [7.293, 3.114, 5.714], [2.915, 6.08, 5.189], [0.605, 3.245, 9.767], [3.371, 5.82, 8.345], [4.822, 3.277, 6.633], [7.117, 3.914, 8.743], [7.782, 0.23, 14.305], [1.555, 5.878, 6.079], [6.636, 5.024, 11.719], [3.652, 4.265, 8.762], [3.831, 10.454, 5.202], [1.917, 5.953, 7.66], [3.85, 1.557, 8.412], [6.113, 4.17, 6.161], [1.276, 4.06, 13.883], [6.915, 8.216, 10.134], [9.589, 6.423, 11.626], [9.216, 9.258, 9.708], [1.891, 1.73, 6.055], [5.171, 9.845, 7.341], [1.806, 5.472, 14.537], [8.015, 0.734, 6.871], [0.844, 2.901, 6.559], [9.463, 5.409, 12.879], [9.223, 9.119, 5.704], [2.683, 10.059, 7.487], [0.941, 3.118, 8.173], [0.278, 8.993, 9.419], [8.126, 8.216, 9.075], [2.395, 0.167, 6.0], [3.368, 8.168, 12.53], [6.142, 9.525, 12.387], [8.362, 2.306, 6.692], [1.407, 9.813, 10.176], [4.749, 7.971, 5.283], [0.517, 7.113, 5.821], [4.431, 6.442, 5.668], [8.929, 6.766, 9.076], [0.293, 8.938, 7.82], [1.926, 2.79, 10.627], [5.069, 9.499, 5.741], [0.227, 7.389, 16.294], [6.18, 2.318, 19.655], [9.302, 0.402, 18.35], [3.731, 9.154, 22.018], [4.848, 7.406, 22.307], [6.213, 0.403, 23.779], [2.318, 3.922, 19.675], [3.729, 5.66, 22.019], [4.846, 0.405, 22.304], [3.666, 7.669, 15.844], [9.826, 0.303, 16.399], [7.512, 9.148, 23.408], [3.731, 2.157, 22.017], [10.368, 0.361, 20.141], [8.981, 5.652, 22.019], [6.257, 2.149, 21.821], [8.656, 0.399, 23.83], [7.862, 9.469, 18.664], [8.923, 7.506, 18.43], [2.263, 9.153, 23.412], [1.3, 9.133, 19.696], [3.407, 3.907, 23.831], [4.684, 5.727, 18.087], [5.008, 3.924, 20.222], [8.656, 3.897, 23.829], [4.846, 3.908, 22.305], [8.66, 7.401, 23.836], [7.508, 2.148, 23.405], [3.788, 0.496, 17.719], [7.892, 1.85, 18.665], [5.425, 5.477, 14.579], [2.26, 2.155, 23.407], [3.701, 7.56, 17.788], [0.964, 3.905, 23.781], [8.982, 9.148, 22.018], [0.29, 5.39, 16.181], [4.978, 2.223, 18.1], [10.1, 7.4, 22.31], [10.096, 3.9, 22.306], [1.011, 9.144, 21.828], [7.511, 5.65, 23.408], [9.007, 4.115, 16.554], [6.21, 9.026, 19.708], [3.412, 7.407, 23.838], [1.391, 2.088, 19.67], [7.421, 7.185, 19.721], [10.408, 2.184, 18.289], [5.471, 0.419, 20.118], [6.259, 9.147, 21.824], [6.219, 7.401, 23.781], [1.117, 5.61, 19.615], [10.281, 3.94, 20.192], [6.214, 3.904, 23.779], [2.26, 5.656, 23.411], [2.461, 0.325, 19.757], [1.007, 2.149, 21.823], [10.359, 7.379, 20.191], [9.077, 3.7, 18.533], [6.258, 5.65, 21.823], [0.265, 4.451, 12.66], [1.008, 5.649, 21.825], [2.293, 7.332, 19.315], [7.318, 4.232, 19.285], [3.406, 0.406, 23.829], [8.98, 2.148, 22.015], [0.486, 3.444, 15.139], [0.969, 7.4, 23.786], [0.965, 0.405, 23.78], [2.32, 9.358, 17.617], [5.977, 5.696, 19.701], [4.938, 7.444, 20.187], [10.096, 0.399, 22.306], [7.825, 6.81, 16.988], [6.848, 3.227, 15.111], [3.488, 3.84, 17.721], [8.994, 2.552, 13.062], [3.61, 6.586, 14.09], [1.906, 5.238, 17.488], [4.09, 0.478, 15.837], [10.351, 9.078, 18.275], [4.904, 9.13, 18.141], [7.508, 5.44, 15.386], [5.492, 4.046, 12.28], [8.856, 2.057, 15.064], [0.686, 1.342, 12.423], [0.776, 9.288, 16.189], [10.01, 5.64, 18.288], [2.452, 2.054, 17.837], [1.679, 9.638, 14.563], [2.889, 8.425, 10.607], [7.886, 4.953, 12.799], [3.638, 10.064, 13.908], [5.129, 3.532, 14.296], [3.815, 3.681, 15.805]]}, "structure_after_r2SCAN": {"cell_angstrom": [10.5, 10.5, 29.0], "elements": "Si O O Si O O Si O O O O O O O O O O O Si Si O Si O O O O Si Si O O Si O O Si Si O Si O Si Si O O O O Si Si O O O O O O O Si Si O O O Si Si Si O O Si O O O Si O O O Si O Hf Hf O Hf O O O Hf O O Hf O O O O O O Hf Hf Hf O O O O Hf O Hf Hf O O Hf Hf O O Hf O Hf Hf O Hf O Hf O Hf O O O O O Hf O O Hf O O O Hf O O O O O O O O O O O Hf O Hf O O Zr O Eu O O O O Eu O Eu O Zr O O O Zr O Eu Zr O", "tags": "1101100101110010011011110110010001000101000001111001001000110110100010101112221221122122211212112222111212211222211211112211221211212112212211121111111111111111111111", "positions_angstrom": [[2.088, 2.04, 12.032], [3.426, 6.737, 9.666], [6.627, 9.704, 5.306], [9.606, 1.61, 11.812], [9.404, 5.959, 14.289], [6.718, 4.893, 7.5], [4.509, 2.993, 8.213], [5.91, 2.875, 9.005], [7.6, 8.615, 7.597], [3.336, 1.09, 12.304], [9.864, 2.287, 10.331], [8.016, 8.348, 12.652], [5.556, 5.339, 5.162], [1.045, 4.351, 5.823], [4.118, 9.697, 9.732], [8.348, 3.036, 8.163], [1.243, 9.675, 5.436], [7.218, 4.725, 10.171], [10.096, 6.272, 10.023], [0.204, 8.68, 6.213], [6.028, 6.577, 11.868], [7.645, 9.988, 12.809], [2.399, 3.28, 13.15], [0.747, 7.457, 9.938], [4.457, 6.346, 7.282], [8.674, 0.254, 11.778], [6.705, 8.049, 11.676], [7.862, 9.688, 6.382], [9.864, 2.401, 6.126], [0.158, 4.802, 9.828], [4.021, 10.445, 8.322], [7.293, 3.114, 5.714], [2.915, 6.08, 5.189], [0.572, 3.226, 9.74], [3.371, 5.82, 8.345], [4.822, 3.277, 6.633], [7.117, 3.914, 8.743], [7.53, 0.244, 14.187], [1.555, 5.878, 6.079], [6.543, 4.989, 11.655], [3.652, 4.265, 8.762], [3.831, 10.454, 5.202], [1.917, 5.953, 7.66], [3.85, 1.557, 8.412], [6.113, 4.17, 6.161], [1.135, 4.077, 13.798], [6.897, 8.108, 10.076], [9.496, 6.451, 11.513], [9.187, 9.196, 9.712], [1.891, 1.73, 6.055], [5.171, 9.845, 7.341], [1.588, 5.532, 14.411], [8.015, 0.734, 6.871], [0.844, 2.901, 6.559], [9.367, 5.438, 12.757], [9.223, 9.119, 5.704], [2.683, 10.059, 7.487], [0.941, 3.118, 8.173], [0.252, 8.989, 9.413], [8.119, 8.159, 9.04], [2.395, 0.167, 6.0], [3.375, 8.179, 12.416], [6.053, 9.509, 12.226], [8.362, 2.306, 6.692], [1.362, 9.824, 10.176], [4.749, 7.971, 5.283], [0.517, 7.113, 5.821], [4.431, 6.442, 5.668], [8.942, 6.729, 8.96], [0.293, 8.938, 7.82], [1.892, 2.818, 10.61], [5.069, 9.499, 5.741], [0.12, 7.514, 16.107], [6.102, 2.487, 19.355], [9.238, 0.538, 18.07], [3.651, 9.314, 21.697], [4.769, 7.566, 21.986], [6.134, 0.563, 23.458], [2.209, 4.074, 19.434], [3.65, 5.82, 21.698], [4.766, 0.565, 21.983], [3.7, 7.807, 15.678], [9.759, 0.388, 16.129], [7.432, 9.308, 23.087], [3.651, 2.317, 21.696], [10.285, 0.525, 19.854], [8.902, 5.812, 21.698], [6.178, 2.309, 21.5], [8.576, 0.559, 23.508], [7.812, 9.619, 18.385], [8.859, 7.674, 18.135], [2.184, 9.313, 23.09], [1.233, 9.283, 19.407], [3.327, 4.067, 23.51], [4.622, 5.889, 17.818], [4.916, 4.092, 19.909], [8.576, 4.057, 23.507], [4.766, 4.068, 21.984], [8.581, 7.561, 23.514], [7.429, 2.308, 23.084], [3.743, 0.679, 17.506], [7.813, 1.98, 18.383], [5.266, 5.442, 14.322], [2.181, 2.315, 23.086], [3.671, 7.749, 17.615], [0.885, 4.065, 23.46], [8.903, 9.308, 21.697], [0.119, 5.513, 15.991], [4.904, 2.402, 17.827], [10.02, 7.56, 21.989], [10.016, 4.06, 21.984], [0.932, 9.304, 21.506], [7.432, 5.81, 23.087], [8.835, 4.242, 16.35], [6.163, 9.19, 19.405], [3.333, 7.567, 23.516], [1.291, 2.237, 19.382], [7.344, 7.342, 19.418], [10.32, 2.321, 17.991], [5.389, 0.58, 19.803], [6.18, 9.307, 21.502], [6.139, 7.561, 23.46], [1.012, 5.764, 19.316], [10.194, 4.076, 19.903], [6.135, 4.064, 23.458], [2.181, 5.816, 23.09], [2.369, 0.475, 19.503], [0.928, 2.309, 21.502], [10.271, 7.539, 19.891], [8.973, 3.812, 18.283], [6.179, 5.81, 21.502], [0.142, 4.444, 12.55], [0.929, 5.809, 21.504], [2.21, 7.48, 19.072], [7.221, 4.357, 19.017], [3.327, 0.566, 23.508], [8.901, 2.308, 21.694], [0.321, 3.482, 15.036], [0.89, 7.56, 23.465], [0.886, 0.565, 23.459], [2.282, 9.497, 17.38], [5.925, 5.854, 19.4], [4.864, 7.612, 19.852], [10.017, 0.559, 21.984], [7.724, 6.999, 16.733], [6.638, 3.227, 14.982], [3.394, 4.024, 17.55], [8.854, 2.54, 12.863], [3.456, 6.586, 13.973], [1.767, 5.393, 17.292], [4.088, 0.748, 15.641], [10.3, 9.245, 18.007], [4.869, 9.327, 17.863], [7.313, 5.536, 15.179], [5.429, 3.948, 12.147], [8.668, 2.124, 14.92], [0.641, 1.365, 12.392], [0.725, 9.395, 15.931], [9.865, 5.772, 18.051], [2.391, 2.201, 17.622], [1.752, 9.639, 14.362], [2.859, 8.424, 10.54], [7.798, 4.963, 12.729], [3.806, 10.074, 13.783], [4.929, 3.473, 14.136], [3.638, 3.894, 15.628]]}, "run_times": ["melt and quench of 2 cells with the learned potential PET-MAD, 64 runs (166 atoms): 3,130 to 5,239 s each on 4 vCPUs (AMD EPYC, Intel Xeon).", "r²SCAN relaxation in VASP, 128 runs (166 atoms): 823 to 12,157 s each on 16 vCPUs (AMD EPYC, Intel Xeon).", "HSE06 single point in VASP, 4 runs (166 atoms): 1,653 to 2,322 s each on 16 vCPUs (AMD EPYC, Intel Xeon)."]}